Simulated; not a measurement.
{"formula": "Ag3HfBr2F6", "space_group": "C2/m", "property": "plasma frequency and Fermi velocity", "method": {"name": "r²SCAN", "program": "The DFT code and BoltzTraP2 26.3.1", "known_error": "In our tests on 28 metals, its plasma frequencies missed the measured ones by 13% in the median and were mostly too high, most of all in the magnets Fe and FeSn, at 1.7 and 2.6 times the measured."}, "notes": ["BoltzTraP2 interpolated the bands from 688 irreducible k-points. The sums over the Fermi surface are at 300 K, without spin–orbit coupling. The plasma frequency is Drude's, unscreened. All electrons are taken to have one mean free path λ, which isn't calculated. Correlations that make electrons heavier are left out.", "These are the figures of the magnetic order that is given, and can change much with that order.", "The remaining notes are on the crystal's structure and ground state.", "Without a U, r²SCAN can turn an insulating oxide or halide with moments into a metal.", "r²SCAN can give a metal moments that are too large, or that the real one lacks, and can choose the wrong order."], "structure": {"cell": {"a": 13.389, "b": 6.684, "c": 4.916, "beta": 88.42}, "sites": [["Ag", "2a", 0, 0, 0], ["Ag", "4f", 0.25, 0.25, 0.5], ["Hf", "2d", 0, 0.5, 0.5], ["Br", "4i", 0.1866, 0, 0.1432], ["F", "4i", 0.3684, 0, 0.7035], ["F", "8j", 0.057, 0.2826, 0.7316]], "relaxed_in": "r²SCAN", "starting_structure": "a calculated one from the Alexandria database"}, "values": {"plasma_frequency_eV": 1.07, "rms_fermi_velocity_1e5_m_per_s": 1.53, "resistivity_times_mean_free_path_1e-16_ohm_m2": 72.3, "lowest_plasma_frequency_eV": 0.7, "highest_plasma_frequency_eV": 1.37, "resistivity_times_mean_free_path_along_best_axis_1e-16_ohm_m2": 46.9, "resistivity_times_mean_free_path_along_worst_axis_1e-16_ohm_m2": 142, "spin_polarisation_of_current_percent": -75}, "ground_state": {"method": "r²SCAN", "program": "dft", "energy_above_hull_meV_per_atom": 45, "magnetic_order": "ferromagnetic"}, "notes_on_the_results": {"notes": ["The plasma frequency is 1.37 eV at 27° from [101], 1.04 along b and 0.70 at 22° from [10−1], with a root mean square of 1.07.", "The resistivity times λ is 46.9 × 10⁻¹⁶ Ω m² at 28° from [101], 76.2 along b and 142 at 22° from [10−1], with a harmonic mean of 72.3.", "The mean plasma frequency is 0.38 eV for the majority spin and 1.01 eV for the minority spin, which add in squares. In these sums the two spins have 0.06 and 0.28 states per eV and atom, with root-mean-square velocities of 1.26 and 1.59 × 10⁵ m/s. With one relaxation time, the current's spin polarisation is 75%, in favour of the minority spin.", "The remaining notes are on the crystal's structure and ground state.", "The ground state's Fermi level lies about 0.4 eV below a gap of about 2.7 eV, with 1 hole between them for every 12 atoms."]}, "run_times": {"this_property": ["r²SCAN single point with band energies, 6 runs (12 atoms, 480 k-points, spin-polarised): from 25 s (bands at 271 k-points) to 74 s (bands at 320 k-points) on 16 vCPUs, summing to 4.5 min.", "BoltzTraP2, band interpolation and Boltzmann transport, 3 runs (12 atoms, 6 bands): from 3 s (101 irreducible k-points) to 4 s (688 irreducible k-points) on 4 vCPUs (Intel Xeon), summing to 10 s.", "Together these used 73 vCPU-minutes."]}}